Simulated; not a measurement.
{"formula": "SrSiO3", "space_group": "P-1", "property": "point defect", "of": {"defect": "F on O's site", "site": ["O", "2i", 0.1335, 0.6034, 0.0554]}, "method": {"name": "r²SCAN supercell at one k-point, searched from several starting structures in PBEsol, corrected for its size, and set against HSE06's band edges", "program": "VASP 6.6.1, with our DFT code for the band edges and the permittivity, and pydefect 0.10.1 for the correction", "known_error": "Twenty donors' levels were 0.15 eV from measured ones on average, but the seven deeper than 0.1 eV were 0.4 off and the worst 1.4; formation energies were 0.5 eV off for Schottky and Frenkel pairs, nearly all in halides, and a like calculation of neutral oxygen vacancies was 0.8 eV off."}, "notes": ["The remaining notes are on the crystal's structure and ground state.", "A real form can lie above another if it is made at high pressure or temperature. DFT can also misrank two forms, as r²SCAN puts rutile above anatase, and hcp Co above bcc.", "The gap in r²SCAN is typically 20 to 30% too narrow, by our tests."], "caution": "Some of these results are doubtful; see the notes after them.", "values": {"host_band_gap_eV": 6.19, "stable_charges": [1, -1], "transition_levels": [{"charges": "+1/-1", "above_valence_band_eV": 5.03, "below_conduction_band_eV": 1.16}], "formation_energy_with_fermi_level_at_valence_band_top_eV": {"+1": -3.07, "0": 2.72, "-1": 6.99}, "formation_energy_with_fermi_level_in_mid_gap_eV": 0.03, "growth_for_these_energies": {"favours_the_defect": "most", "chemical_potentials_from_elements_at_0_K_eV": {"F": -5.02, "O": -4.53}, "in_equilibrium_with": ["elemental Si", "solid SiO₂ from the Materials Project", "solid SrF₂ from the Materials Project"]}}, "structure": {"cell": {"a": 6.944, "b": 6.957, "c": 9.705, "alpha": 69.54, "beta": 83.24, "gamma": 75.49}, "sites": [["Sr", "2i", 0.0789, 0.4124, 0.3373], ["Sr", "2i", 0.2402, 0.251, 0.9976], ["Sr", "2i", 0.4127, 0.7704, 0.349], ["Si", "2i", 0.0445, 0.0179, 0.7044], ["Si", "2i", 0.2691, 0.7698, 0.9786], ["Si", "2i", 0.3849, 0.6636, 0.7071], ["O", "2i", 0.0318, 0.7413, 0.3943], ["O", "2i", 0.1335, 0.6034, 0.0554], ["O", "2i", 0.1363, 0.1009, 0.2611], ["O", "2i", 0.1373, 0.9937, 0.862], ["O", "2i", 0.2342, 0.8939, 0.622], ["O", "2i", 0.2731, 0.4756, 0.7377], ["O", "2i", 0.3822, 0.8371, 0.0824], ["O", "2i", 0.4254, 0.3718, 0.4004], ["O", "2i", 0.4403, 0.6866, 0.8612]], "relaxed_in": "r²SCAN", "starting_structure": "a calculated one from the Materials Project"}, "ground_state": {"method": "r²SCAN", "program": "our DFT code", "energy_above_hull_meV_per_atom": 16, "magnetic_order": "none"}, "notes_on_the_results": {"notes": ["Charges from +1 to −1 were calculated, in a supercell of 90 atoms whose images lie 11.0 Å apart. There, at one mean-value k-point, away from Γ, VASP relaxed 13 defect structures with PBEsol, and then, with r²SCAN, the best at each charge that the defect held. A relaxation stops, often at its first step in the second functional, once it is predicted to gain under 4 meV more in the first or 8 meV in the second, and that gain is counted. One that runs out of steps may have up to 50 meV left. The size correction (after Kumagai and Oba) uses a static permittivity of 7.7 to 8.3 by axis. Of three sites it is on the one that is lowest at a charge of +1, by 0.42 and 1.30 eV in PBEsol. Its other charges were started only there, and on another site its levels may differ. Of the nine sites that O has, only three were calculated.", "Aligned by the mean electrostatic potential, HSE06's valence-band top lies 0.81 eV below r²SCAN's, and its conduction-band bottom 0.23 eV above r²SCAN's, whose gap is 5.15 eV with the supercell's settings. Unless it is said below, a deep level stays put while those edges move, so its depth changes by that edge's shift.", "The level (+1/−1) takes more than one electron at once (negative U), and there the charge 0 lies 0.76 eV higher.", "At a charge of +1, it has 1 Si at 1.66 Å, where O had 1 Si at 1.60 Å. At a charge of −1, it has 3 Sr at 2.33 to 2.43 Å and 1 O at 2.83 Å, where O had 1 Si at 1.60 Å and 2 Sr at 2.58 to 2.61 Å (of which 1 Si is now 3.18 Å away), and lies 0.5 Å off the site, and one Si atom has moved 1.1 Å away from the defect's site.", "F₂ and O₂ are taken as no richer than at 1000 K and 1 bar, and all else is at 0 K. With the Fermi level less than 3.07 eV above the valence-band top its energy is below zero, so it would form until it had pushed the Fermi level back.", "Only the nearest neighbours are listed, so longer bonds may be left out. HSE06 often makes so wide a gap too narrow, by a few tenths of an eV or, in the widest, by over 2 eV, so levels may lie further from one edge or both than is given, and one just inside the true gap may be missed. The edges' error also passes into the formation energies of charged states, and of those with a shallow or localised carrier.", "The remaining notes are on the crystal's structure and ground state.", "The crystal lies 16 meV per atom above another structure of this formula, a measured one (COD 2006166) in space group C2/c."]}, "run_times": {"this_property": ["Our DFT code, r²SCAN single point (30 atoms, 24 k-points): 8 s on 16 vCPUs (AMD EPYC).", "Our DFT code, HSE06 single point with band energies (30 atoms, 18 k-points, bands at 3 k-points): 2.3 min on 16 vCPUs (AMD EPYC).", "Our DFT code, r²SCAN single point with band energies (30 atoms, 60 k-points, bands at 4 k-points): 12 s on 16 vCPUs (AMD EPYC).", "Our DFT code, r²SCAN DFPT Γ-point phonons, permittivity and Born charges with their ground state (30 atoms, 24 k-points, further k-points of its own for the field's response): 94 s on 16 vCPUs (AMD EPYC).", "pydefect, finite-size charge corrections, 12 runs: 2 to 3 s each on 4 vCPUs (AMD EPYC), summing to 29 s.", "Its runs, timed or not, include those on the perfect crystal, and any on an element, but not those behind its hull of competing phases."]}}